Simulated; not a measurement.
{"formula": "Ba2BiSbO6", "space_group": "C2/m", "property": "point defect", "of": {"defect": "W on Sb's site"}, "method": {"name": "r²SCAN supercell at one k-point, searched from several starting structures in PBEsol, relaxed in VASP, given its energies by single points in our DFT code, corrected for its size, and set against HSE06's band edges", "program": "VASP 6.6.1 for the supercells' structures, with our DFT code for their energies, our DFT code for the band edges and the permittivity, and pydefect 0.10.1 for the correction", "known_error": "Twenty donors' levels were 0.15 eV from measured ones on average, but the seven deeper than 0.1 eV were 0.4 off and the worst 1.4; formation energies were 0.5 eV off for Schottky and Frenkel pairs, nearly all in halides, and a like calculation of neutral oxygen vacancies was 0.8 eV off. All those tests but the oxygen vacancies' had VASP's energies for the supercells, and not our DFT code's. The cells weren't relaxed again in our DFT code, which would usually change the energies only slightly. A capture's relaxation and emission peak are more sensitive to that."}, "notes": ["Charges from +1 to −3 were calculated, in a supercell of 60 atoms whose images lie 10.5 Å apart. There, at one mean-value k-point, away from Γ, VASP relaxed 17 defect structures with PBEsol, and then, with r²SCAN, the best at each charge that the defect held. A relaxation stops, often at its first step in the second functional, once it is predicted to gain under 4 meV more in the first or 8 meV in the second, and that gain is counted. One that runs out of steps may have up to 50 meV left. The size correction (after Kumagai and Oba) uses a static permittivity of 28 to 32 by axis.", "Where W has a partly filled d or f shell, its levels are less sure, since r²SCAN misplaces such a shell.", "Only the nearest neighbours are listed, so longer bonds may be left out. In such a compound of Bi, HSE06's gap may be too wide as well as too narrow, and the levels' depths err with it. The edges' error also passes into the formation energies of charged states, and of those with a shallow or localised carrier.", "Spin–orbit coupling is left out, though it is strong in the 5d shell of W, so any level or spin that involves that shell is less sure.", "The remaining notes are on the crystal's structure and ground state.", "With spin–orbit coupling a gap in r²SCAN is usually too narrow, so it needn't be nearer the real one than the gap without."], "structure": {"cell": {"a": 10.465, "b": 6.041, "c": 6.094, "beta": 125.32}, "sites": [["Ba", "4i", 0.2489, 0, 0.7459], ["Bi", "2a", 0, 0, 0], ["Sb", "2d", 0, 0.5, 0.5], ["O", "4i", 0.2692, 0, 0.2141], ["O", "8j", 0.0294, 0.2666, 0.2999]], "relaxed_in": "r²SCAN", "starting_structure": "a measured one from the Crystallography Open Database"}, "values": {"host_band_gap_eV": 2.81, "stable_charges": [1, 0], "further_charges_may_be_stable": true, "transition_levels": [{"charges": "+1/0", "above_valence_band_eV": 2.22, "below_conduction_band_eV": 0.59, "kind": "electron localised at the defect"}], "formation_energy_with_fermi_level_at_valence_band_top_eV": {"+1": -1.02, "0": 1.2, "-1": 4.34, "-2": 7.49, "-3": 10.22}, "formation_energy_with_fermi_level_in_mid_gap_eV": 0.38, "growth_for_these_energies": {"favours_the_defect": "most", "chemical_potentials_from_elements_at_0_K_eV": {"W": -4.44, "Sb": -1.04}, "in_equilibrium_with": ["elemental Bi", "solid BaBi₂O₄ (structure by analogy)", "solid Ba₃W₂O₉ from the Materials Project", "solid Ba₂WO₅ from the Materials Project"]}, "unpaired_electrons": {"+1": 0, "0": 1}, "capture_of_a_carrier": {"charge_before": 0, "captures": "hole", "zero_phonon_line_eV": 2.22, "relaxation_energy_eV": 0.86, "mean_phonon_energy_meV": 78, "huang_rhys_factor": 11.0, "classical_barrier_to_nonradiative_capture_eV": 0.54, "emission_peak_if_radiative_eV": 1.36, "emission_width_at_300_K_eV": 0.64}}, "ground_state": {"method": "r²SCAN", "program": "our DFT code", "energy_above_hull_meV_per_atom": 0, "magnetic_order": "none"}, "notes_on_the_results": {"notes": ["Aligned by the mean electrostatic potential, HSE06's valence-band top lies 0.41 eV below r²SCAN's, and its conduction-band bottom 0.14 eV above r²SCAN's, whose gap is 2.25 eV with the supercell's settings. These values leave out spin–orbit coupling, which narrows the ground state's gap by 0.26 eV. Unless it is said below, a deep level stays put while those edges move, so its depth changes by that edge's shift.", "The formation energies and levels are from single points in our DFT code with r²SCAN, at the same k-point, on the structures that VASP relaxed: the perfect cell's and the defect's at charges of +1, 0, −1, −2 and −3, and also as the trapped electron distorts it. The elements' energies are our DFT code's too, as the chemical potentials are. The structures, the spins, the orbitals that decide which states count and the relaxation that follows a capture are VASP's. So are r²SCAN's own gap and band edges above.", "At the level (+1/0) the electron is localised on a single W (one with 6 O neighbours). Its energy is taken from the orbital that it fills, in the distorted cell with that orbital empty, since r²SCAN would spread it out, and moves with the conduction-band bottom from r²SCAN to HSE06. It isn't known whether the defect can turn negative, since no starting structure put a second electron into the first one's distortion.", "At a charge of +1, it has 6 O at 1.94 Å, where Sb had 6 O at 2.00 Å. At a charge of 0 the defect has the localised electron. 72% of its orbital is on one W. The W's 6 bonds to O, of 1.94 Å, change by between −0.04 and +0.08 Å.", "At a charge of 0 the defect can capture a hole from the valence-band top, which frees 2.22 eV. The atoms then move, by 2.0 amu^½ Å in mass-weighted distance, and give 0.86 eV to phonons, so the emission peaks at 1.36 eV. Of that relaxation, 0.36 eV is the correction for the cell's size, mostly for the ions' polarisation beyond it. The motion and its forces are only those within the cell. By the forces that set off that motion, the phonons' mean energy is 78 meV, and so the Huang–Rhys factor is 11. That makes the band 0.61 eV wide at half its height in the cold, and 0.64 eV at 300 K. The two states' parabolas cross 0.54 eV up, which is the classical barrier to capture without light. Any error in HSE06's gap passes into these energies. Stiff modes rule the phonons' mean energy, so the Huang–Rhys factor is a lower bound. This isn't the light of a transition within W's own d or f shells, which wasn't calculated. In our tests in GaN, this method's emission peaks were 0.15 to 0.9 eV too low.", "O₂ is taken as no richer than at 1000 K and 1 bar, and all else is at 0 K. With the Fermi level less than 1.02 eV above the valence-band top its energy is below zero, so it would form until it had pushed the Fermi level back.", "The remaining notes are on the crystal's structure and ground state.", "Without spin–orbit coupling, a wide gap in r²SCAN of an oxide of Bi is typically within about 10% of the measured edge of absorption."]}, "run_times": {"this_property": ["Our DFT code, r²SCAN single point, 8 runs: from 8 s (10 atoms, 4×4×4 k-mesh) to 64 s (60 atoms, 1 k-point, spin-polarised) on 4 vCPUs, summing to 4.0 min.", "Our DFT code, HSE06 single point with band energies (10 atoms, 4×4×4 k-mesh, bands at 3 k-points): 40 s on 16 vCPUs (AMD EPYC).", "Our DFT code, r²SCAN single point with band energies, 2 runs (10 atoms, 5×5×5 k-mesh): 10 s (bands at 4 k-points) and 14 s (bands at 16 k-points) on 4 vCPUs.", "Our DFT code, r²SCAN DFPT Γ-point phonons, permittivity and Born charges with their ground state (10 atoms, 4×4×4 k-mesh, further k-points of its own for the field's response): 22 s on 16 vCPUs (AMD EPYC).", "pydefect, finite-size charge corrections, 24 runs: 2 to 3 s each on 4 vCPUs, summing to 57 s.", "Its runs, timed or not, include those on the perfect crystal, and any on an element, but not those behind its hull of competing phases."]}}